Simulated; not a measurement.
{"formula": "Cs2SrPaSe4", "space_group": "P2/m", "property": "refractive index and optical absorption", "method": {"name": "r²SCAN+rVV10 by independent particles, moved to HSE06's gap, without excitons, local fields, phonons or spin–orbit coupling", "program": "dft", "known_error": "We have no test on magnets, and in our tests on 54 other crystals with direct gaps over 1.2 eV, it missed the refractive index measured below the gap by 3% on average."}, "notes": ["Spin–orbit coupling, which is left out, splits a partly filled f shell, and may change the gap and this spectrum markedly.", "The onsets share the error of HSE06's gap. We have no test on such magnets, and in our tests on four magnetic dioxides of actinides HSE06 missed the measured gap by 0.3 eV on average.", "The remaining notes are on the crystal's structure and ground state.", "Few compounds of Pa have been made, so a missing competing phase is likelier than usual.", "A partly filled 5f shell has several states in r²SCAN, and a calculation can end in one that is up to 0.1 eV per atom above the lowest, with another gap and another ranking of the magnetic orders.", "r²SCAN puts the filled 5f levels of protactinium too high and the empty ones too low, so the real gap may be much wider than r²SCAN's.", "With spin–orbit coupling a gap in r²SCAN+rVV10 is usually too narrow, so it needn't be nearer the real one than the gap without.", "r²SCAN+rVV10 can choose the wrong magnetic order, or give one to a crystal that really has none."], "caution": "Some of these results are doubtful; see the notes after them.", "structure": {"cell": {"a": 7.648, "b": 4.403, "c": 8.677, "beta": 106.9}, "sites": [["Cs", "1a", 0, 0, 0], ["Cs", "1e", 0.5, 0.5, 0], ["Sr", "1f", 0, 0.5, 0.5], ["Pa", "1g", 0.5, 0, 0.5], ["Se", "2m", 0.2553, 0, 0.6922], ["Se", "2n", 0.2886, 0.5, 0.3108]], "relaxed_in": "r²SCAN+rVV10", "starting_structure": "a calculated one from the Alexandria database"}, "values": {"refractive_index_at_long_wavelengths": 2.11, "electronic_permittivity": 4.45, "refractive_index_at_589_nm": 2.2, "refractive_index_at_589_nm_by_polarisation": {"at 42° from c": 2.14, "along b": 2.22, "at 25° from a": 2.25}, "birefringence_at_long_wavelengths": 0.083, "birefringence_at_589_nm": 0.108, "abbe_number": null, "onset_of_direct_absorption_at_1_per_μm_eV": 2.49, "onset_above_band_gap_eV": 0.31, "onset_of_direct_absorption_at_10_per_μm_eV": 4.32, "direct_absorption_at_589_nm_per_μm": 0, "efficiency_of_an_ideal_solar_cell_0.5_μm_thick_by_direct_absorption_percent": 8.3}, "ground_state": {"method": "r²SCAN+rVV10", "program": "dft", "energy_above_hull_meV_per_atom": 0, "magnetic_order": "antiferromagnetic"}, "notes_on_the_results": {"notes": ["Every transition is moved up by 1.35 eV, which makes the least direct gap 2.19 eV, as in HSE06. That is also its band gap, to within 0.02 eV.", "The transition across r²SCAN+rVV10's least direct gap is forbidden or nearly so: its Kane energy 2|p|²/m is under 0.01 eV. The first transition at that point whose mean Kane energy is 1 eV or more lies 2.25 eV higher.", "Some polarisation reaches 1 per μm at 2.40 eV, and each has done so by 3.17 eV. But they don't all reach it at once until 3.89 eV.", "Up to 9 eV, the mean ε₂, smoothed by 0.1 eV, has peaks of 5.3 at 5.0 eV, 4.6 at 6.5 eV and 5.9 at 8.6 eV.", "The mean index rises by 0.0683 from 656 to 486 nm, for an Abbe number of 17.6, which doesn't count, since the crystal absorbs at or near those wavelengths.", "Sunlight (AM1.5G) offers 11.0 mA/cm² above the band gap of 2.18 eV, of which a film 500 nm thick on a mirror, with no reflection at its front, absorbs 4.9. With only the radiative loss of a perfect absorber with that gap, a film's efficiency would be 8.3%. That is as uncertain as the absorption near the edge.", "The shift exceeds the gap that it corrects, so the strength of the absorption near the edge is uncertain. Where that absorption is strong, the index is uncertain too, even at long wavelengths. In a magnet one shift for all transitions is crude, and those within an ion's own shell, which colour many such crystals, are missing. With Pa, spin–orbit coupling could lower the edge by anything from almost nothing to about 1.2 eV, and no value from this spectrum is corrected for that. If p, d or f levels of Pa form a band edge, spin–orbit coupling mixes them, which can brighten a weak or forbidden transition, though not one that parity forbids, and can shrink the spread between polarisations. r²SCAN+rVV10 misplaces the f levels of Pa, so the transitions from or to them are unreliable.", "The remaining notes are on the crystal's structure and ground state.", "The ground state's moments on protactinium are the spins alone, without the orbital moments that spin–orbit coupling brings. The real moments on protactinium, and their order, may be quite different, or they may vanish."]}, "run_times": {"this_property": ["HSE06 single point with band energies (16 atoms, 16 k-points, bands at 6 k-points, spin-polarised): 19 min on 16 vCPUs (Intel Xeon).", "HSE06 single point with band energies (16 atoms, 16 k-points, bands at 6 k-points, spin-polarised): 8.6 min on 32 vCPUs (Intel Xeon).", "PBEsol+U single point, 3 runs (16 atoms, 6 k-points, spin-polarised): 15 s to 2.1 min each on 4 vCPUs (Intel Xeon), summing to 3.2 min.", "PBEsol+U search for the lowest filling of the orbitals (16 atoms, 6 k-points, spin-polarised, light settings): 5.3 min on 4 vCPUs (Intel Xeon).", "r²SCAN+rVV10 single point with independent-particle optics, 2 runs (16 atoms, 75 k-points, spin-polarised): 76 s (1 k-point for the optics, 61 empty bands) and 38 min (130 empty bands, k·p interpolation between the k-points) on 16 vCPUs (Intel Xeon).", "Together these used 21 vCPU-hours."]}}